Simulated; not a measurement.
{"series": "XPS shifts: single H atoms in oxygen vacancies in amorphous Ga–Zn oxide (Ga:Zn = 2:1)", "what_changes": "the site", "about": "These values are gathered from the members' own records, and the series may have further members that aren't given here. A pair of members is compared in the methods that have both. The methods disagree on it if two put it in opposite orders, each by more than any stated margin, and it's otherwise too close to tell if one is within that margin. Signs are counted likewise. A percentage is null where the mean size is within the margin. Agreement between methods doesn't show that they're right.", "quantities": [{"quantity": "the change from the perfect film in the mean initial-state shift of the O within 4 Å of the defect at charge −1 (with two electrons trapped on metals), in eV", "methods_and_checks": ["Plane-wave PAW DFT in VASP 6.6.1, with the potentials In_d, Ga_d_GW, Zn, O and H, at 450 eV, in a periodic amorphous cell of about 72 metal atoms, made self-consistent at the one k-point (¼, ¼, ¼). Each run begins with a rough one in PBEsol, which in a charged cell gives a BRMIX warning, as it starts from neutral atoms. Every run is a single point at a structure that r²SCAN relaxed in our DFT code, in a cell that a learned potential had quenched. A defect's structure is a minimum from a search about one site. It needn't be the lowest there, nor its charge the stable one. The cell has one defect for about 100 O, and a uniform background cancels any charge. Its O are matched to the perfect film's by the least movement, which also names any vacant site, and a distance from the defect is from the nearest of that site and its H. r²SCAN and LAK are meta-GGAs, and HSE06 is a screened hybrid. A shift is a core electron's binding energy, as XPS sees it, less its element's mean in the perfect cell. An initial-state shift has no hole, and is that of the depth of r²SCAN's 1s level, for the metals too. A shift with the hole comes from the cost in total energy of taking an electron from one atom's O 1s, In 3d, Ga 2p or Zn 2p shell and out of the cell, while the valence electrons relax, without spin, and the atoms and the other core electrons are held. That cost less the 1s level's depth is set against its mean over eight O, or two atoms of that metal, drawn at random from the perfect cell, and the difference is added to the initial-state shift. A defect's cell is aligned with the perfect one on the levels of the half of the atoms that lie furthest from the defect. The atoms described are any hydroxyl's O, the nearest metal to any H on metal and, where electrons are trapped, the nearby metal or pair of metals whose spheres gain most s electrons in r²SCAN. Beside an H, those must also match the metals that hold the electrons in our DFT code. If that leaves no O or no metal, the most changed one is added, which is that within 4 Å whose 1s level the defect moves most, up or down. In, Ga and Zn count as bonded to O within 2.65, 2.35 and 2.5 Å, and to H within 2.45, 2.2 and 2.25, and H to O within 1.3. An initial-state shift can have the wrong sign beside a defect: in our first 450 or so defects, r²SCAN's hole added 0.4 to 1.0 eV at a hydroxyl, and took 0.3 to 1.0 eV from a metal with trapped electrons, 0.2 ± 0.1 from a hydride's metal and 0.1 ± 0.2 from an O beside a vacancy. Beside a charged defect that was alone, with no free carriers, the shifts would be roughly 0.2 eV higher for each positive charge and lower for each negative one, which can be 100% of them, and that isn't added. The few drawn atoms leave the zero of the shifts with a hole unsure by about 0.04 eV, or 8% of a shift of 0.5 eV. In five defects' cells, a cutoff of 600 eV or four k-points moved r²SCAN's shifts by at most 0.01 eV, or 2% of their mean size. Between gases, such shifts were within about 5% of those of PySCF with all electrons, though each metal had only two or three gases. No larger cell was tried, and no second code has repeated a film. Against hydroxyls' measured O 1s shifts in eight crystalline hydroxides and oxyhydroxides, r²SCAN's were 14% (0.16 eV) off on average, mostly too small, which passes our bar of 25%. LAK's and HSE06's were 12% off. In amorphous InGaZnO₄, ZnGa₂O₄ and ZnAl₂O₄, seven separations of O 1s from a metal's line, less the same in that metal's own oxide, were 92% (0.23 eV) off in r²SCAN, which misses that bar, though the sources themselves scatter by 0.1 to 0.3 eV. The shifts of metal–metal bonds in GaSe and InSe had the right sign and were 33% too small, but are too few for a test. No shift at a vacancy or a hydride was checked."], "members": [{"member": "cell 1, site 114", "note": "Its form is of a sort that in HSE06 is almost never as stable as charge +1, except in Ga-rich films with no In.", "r²SCAN": -0.25}, {"member": "cell 1, site 127", "note": "Its form is of a sort that in HSE06 is almost never as stable as charge +1, except in Ga-rich films with no In."}, {"member": "cell 1, site 96", "note": "Its form lies over another that a wider search found at its site. Its form is of a sort that in HSE06 is almost never as stable as charge +1, except in Ga-rich films with no In.", "r²SCAN": -0.08}, {"member": "cell 1, site 96, from a later search", "note": "Its form lies over another that a wider search found at its site. Its form is of a sort that in HSE06 is almost never as stable as charge +1, except in Ga-rich films with no In.", "r²SCAN": 0.0}, {"member": "cell 2, site 126", "note": "Its form leaves a lasting rearrangement of the film. Its form lies over another that a wider search found at its site. Its form is of a sort that in HSE06 is almost never as stable as charge +1, except in Ga-rich films with no In.", "r²SCAN": -0.06}, {"member": "cell 2, site 126, from a later search", "note": "Its form leaves a lasting rearrangement of the film. Its form is of a sort that in HSE06 is almost never as stable as charge +1, except in Ga-rich films with no In.", "r²SCAN": -0.09}, {"member": "cell 2, site 149", "note": "Its form is of a sort that in HSE06 is almost never as stable as charge +1, except in Ga-rich films with no In.", "r²SCAN": -0.13}, {"member": "cell 2, site 156", "note": "Its form is of a sort that in HSE06 is almost never as stable as charge +1, except in Ga-rich films with no In."}, {"member": "cell 3, site 101", "note": "Its form is of a sort that in HSE06 is almost never as stable as charge +1, except in Ga-rich films with no In.", "r²SCAN": -0.17}, {"member": "cell 3, site 167", "note": "Its form is of a sort that in HSE06 is almost never as stable as charge +1, except in Ga-rich films with no In.", "r²SCAN": -0.14}, {"member": "cell 3, site 93", "note": "Its form is of a sort that in HSE06 is almost never as stable as charge +1, except in Ga-rich films with no In.", "r²SCAN": -0.1}, {"member": "cell 4, site 104", "note": "Its form is of a sort that in HSE06 is almost never as stable as charge +1, except in Ga-rich films with no In.", "r²SCAN": 0.14}, {"member": "cell 4, site 160", "note": "Its form lies over another that a wider search found at its site. Its form is of a sort that in HSE06 is almost never as stable as charge +1, except in Ga-rich films with no In.", "r²SCAN": -0.23}, {"member": "cell 4, site 161", "note": "Its form lies over another that a wider search found at its site. Its form is of a sort that in HSE06 is almost never as stable as charge +1, except in Ga-rich films with no In.", "r²SCAN": -0.01}, {"member": "cell 5, site 118", "note": "Its form lies over another that a wider search found at its site. Its form is of a sort that in HSE06 is almost never as stable as charge +1, except in Ga-rich films with no In.", "r²SCAN": -0.06}, {"member": "cell 5, site 152", "note": "Its form is of a sort that in HSE06 is almost never as stable as charge +1, except in Ga-rich films with no In.", "r²SCAN": -0.18}, {"member": "cell 5, site 164", "note": "Its form is of a sort that in HSE06 is almost never as stable as charge +1, except in Ga-rich films with no In.", "r²SCAN": -0.12}, {"member": "cell 6, site 108", "note": "Its form is of a sort that in HSE06 is almost never as stable as charge +1, except in Ga-rich films with no In."}, {"member": "cell 6, site 112", "note": "Its form is of a sort that in HSE06 is almost never as stable as charge +1, except in Ga-rich films with no In.", "r²SCAN": -0.05}, {"member": "cell 6, site 79", "note": "Its form is of a sort that in HSE06 is almost never as stable as charge +1, except in Ga-rich films with no In.", "r²SCAN": -0.23}, {"member": "cell 7, site 112", "note": "Its form is shallow in r²SCAN, and may ionise in a larger cell. Its form lies over another that a wider search found at its site. Its form is of a sort that in HSE06 is almost never as stable as charge +1, except in Ga-rich films with no In.", "r²SCAN": -0.21}, {"member": "cell 7, site 136", "note": "Its form leaves a lasting rearrangement of the film. Its form is of a sort that in HSE06 is almost never as stable as charge +1, except in Ga-rich films with no In.", "r²SCAN": -0.05}, {"member": "cell 7, site 140", "note": "Its form is of a sort that in HSE06 is almost never as stable as charge +1, except in Ga-rich films with no In."}, {"member": "cell 8, site 138", "note": "Its form leaves a lasting rearrangement of the film. Its form lies over another that a wider search found at its site. Its form is of a sort that in HSE06 is almost never as stable as charge +1, except in Ga-rich films with no In.", "r²SCAN": -0.03}, {"member": "cell 8, site 148", "note": "Its form leaves a lasting rearrangement of the film. Its form is of a sort that in HSE06 is almost never as stable as charge +1, except in Ga-rich films with no In.", "r²SCAN": -0.17}, {"member": "cell 8, site 160", "note": "Its form lies over another that a wider search found at its site. Its form is of a sort that in HSE06 is almost never as stable as charge +1, except in Ga-rich films with no In.", "r²SCAN": -0.09}]}, {"quantity": "the change from the perfect film in the number of the cell's O with an initial-state shift of over +0.8 eV at charge −1 (with two electrons trapped on metals)", "methods_and_checks": ["Plane-wave PAW DFT in VASP 6.6.1, with the potentials In_d, Ga_d_GW, Zn, O and H, at 450 eV, in a periodic amorphous cell of about 72 metal atoms, made self-consistent at the one k-point (¼, ¼, ¼). Each run begins with a rough one in PBEsol, which in a charged cell gives a BRMIX warning, as it starts from neutral atoms. Every run is a single point at a structure that r²SCAN relaxed in our DFT code, in a cell that a learned potential had quenched. A defect's structure is a minimum from a search about one site. It needn't be the lowest there, nor its charge the stable one. The cell has one defect for about 100 O, and a uniform background cancels any charge. Its O are matched to the perfect film's by the least movement, which also names any vacant site, and a distance from the defect is from the nearest of that site and its H. r²SCAN and LAK are meta-GGAs, and HSE06 is a screened hybrid. A shift is a core electron's binding energy, as XPS sees it, less its element's mean in the perfect cell. An initial-state shift has no hole, and is that of the depth of r²SCAN's 1s level, for the metals too. A shift with the hole comes from the cost in total energy of taking an electron from one atom's O 1s, In 3d, Ga 2p or Zn 2p shell and out of the cell, while the valence electrons relax, without spin, and the atoms and the other core electrons are held. That cost less the 1s level's depth is set against its mean over eight O, or two atoms of that metal, drawn at random from the perfect cell, and the difference is added to the initial-state shift. A defect's cell is aligned with the perfect one on the levels of the half of the atoms that lie furthest from the defect. The atoms described are any hydroxyl's O, the nearest metal to any H on metal and, where electrons are trapped, the nearby metal or pair of metals whose spheres gain most s electrons in r²SCAN. Beside an H, those must also match the metals that hold the electrons in our DFT code. If that leaves no O or no metal, the most changed one is added, which is that within 4 Å whose 1s level the defect moves most, up or down. In, Ga and Zn count as bonded to O within 2.65, 2.35 and 2.5 Å, and to H within 2.45, 2.2 and 2.25, and H to O within 1.3. An initial-state shift can have the wrong sign beside a defect: in our first 450 or so defects, r²SCAN's hole added 0.4 to 1.0 eV at a hydroxyl, and took 0.3 to 1.0 eV from a metal with trapped electrons, 0.2 ± 0.1 from a hydride's metal and 0.1 ± 0.2 from an O beside a vacancy. Beside a charged defect that was alone, with no free carriers, the shifts would be roughly 0.2 eV higher for each positive charge and lower for each negative one, which can be 100% of them, and that isn't added. The few drawn atoms leave the zero of the shifts with a hole unsure by about 0.04 eV, or 8% of a shift of 0.5 eV. In five defects' cells, a cutoff of 600 eV or four k-points moved r²SCAN's shifts by at most 0.01 eV, or 2% of their mean size. Between gases, such shifts were within about 5% of those of PySCF with all electrons, though each metal had only two or three gases. No larger cell was tried, and no second code has repeated a film. Against hydroxyls' measured O 1s shifts in eight crystalline hydroxides and oxyhydroxides, r²SCAN's were 14% (0.16 eV) off on average, mostly too small, which passes our bar of 25%. LAK's and HSE06's were 12% off. In amorphous InGaZnO₄, ZnGa₂O₄ and ZnAl₂O₄, seven separations of O 1s from a metal's line, less the same in that metal's own oxide, were 92% (0.23 eV) off in r²SCAN, which misses that bar, though the sources themselves scatter by 0.1 to 0.3 eV. The shifts of metal–metal bonds in GaSe and InSe had the right sign and were 33% too small, but are too few for a test. No shift at a vacancy or a hydride was checked."], "members": [{"member": "cell 1, site 114", "note": "Its form is of a sort that in HSE06 is almost never as stable as charge +1, except in Ga-rich films with no In.", "r²SCAN": -2.0}, {"member": "cell 1, site 127", "note": "Its form is of a sort that in HSE06 is almost never as stable as charge +1, except in Ga-rich films with no In.", "r²SCAN": -1.0}, {"member": "cell 1, site 96", "note": "Its form lies over another that a wider search found at its site. Its form is of a sort that in HSE06 is almost never as stable as charge +1, except in Ga-rich films with no In.", "r²SCAN": -3.0}, {"member": "cell 1, site 96, from a later search", "note": "Its form lies over another that a wider search found at its site. Its form is of a sort that in HSE06 is almost never as stable as charge +1, except in Ga-rich films with no In.", "r²SCAN": -2.0}, {"member": "cell 2, site 126", "note": "Its form leaves a lasting rearrangement of the film. Its form lies over another that a wider search found at its site. Its form is of a sort that in HSE06 is almost never as stable as charge +1, except in Ga-rich films with no In.", "r²SCAN": 1.0}, {"member": "cell 2, site 126, from a later search", "note": "Its form leaves a lasting rearrangement of the film. Its form is of a sort that in HSE06 is almost never as stable as charge +1, except in Ga-rich films with no In.", "r²SCAN": 1.0}, {"member": "cell 2, site 149", "note": "Its form is of a sort that in HSE06 is almost never as stable as charge +1, except in Ga-rich films with no In.", "r²SCAN": -3.0}, {"member": "cell 2, site 156", "note": "Its form is of a sort that in HSE06 is almost never as stable as charge +1, except in Ga-rich films with no In.", "r²SCAN": 1.0}, {"member": "cell 3, site 101", "note": "Its form is of a sort that in HSE06 is almost never as stable as charge +1, except in Ga-rich films with no In.", "r²SCAN": -3.0}, {"member": "cell 3, site 167", "note": "Its form is of a sort that in HSE06 is almost never as stable as charge +1, except in Ga-rich films with no In.", "r²SCAN": -2.0}, {"member": "cell 3, site 93", "note": "Its form is of a sort that in HSE06 is almost never as stable as charge +1, except in Ga-rich films with no In.", "r²SCAN": -1.0}, {"member": "cell 4, site 104", "note": "Its form is of a sort that in HSE06 is almost never as stable as charge +1, except in Ga-rich films with no In.", "r²SCAN": -1.0}, {"member": "cell 4, site 160", "note": "Its form lies over another that a wider search found at its site. Its form is of a sort that in HSE06 is almost never as stable as charge +1, except in Ga-rich films with no In.", "r²SCAN": 0.0}, {"member": "cell 4, site 161", "note": "Its form lies over another that a wider search found at its site. Its form is of a sort that in HSE06 is almost never as stable as charge +1, except in Ga-rich films with no In.", "r²SCAN": -1.0}, {"member": "cell 5, site 118", "note": "Its form lies over another that a wider search found at its site. Its form is of a sort that in HSE06 is almost never as stable as charge +1, except in Ga-rich films with no In.", "r²SCAN": 0.0}, {"member": "cell 5, site 152", "note": "Its form is of a sort that in HSE06 is almost never as stable as charge +1, except in Ga-rich films with no In.", "r²SCAN": 0.0}, {"member": "cell 5, site 164", "note": "Its form is of a sort that in HSE06 is almost never as stable as charge +1, except in Ga-rich films with no In.", "r²SCAN": 1.0}, {"member": "cell 6, site 108", "note": "Its form is of a sort that in HSE06 is almost never as stable as charge +1, except in Ga-rich films with no In.", "r²SCAN": -2.0}, {"member": "cell 6, site 112", "note": "Its form is of a sort that in HSE06 is almost never as stable as charge +1, except in Ga-rich films with no In.", "r²SCAN": 0.0}, {"member": "cell 6, site 79", "note": "Its form is of a sort that in HSE06 is almost never as stable as charge +1, except in Ga-rich films with no In.", "r²SCAN": 0.0}, {"member": "cell 7, site 112", "note": "Its form is shallow in r²SCAN, and may ionise in a larger cell. Its form lies over another that a wider search found at its site. Its form is of a sort that in HSE06 is almost never as stable as charge +1, except in Ga-rich films with no In.", "r²SCAN": -2.0}, {"member": "cell 7, site 136", "note": "Its form leaves a lasting rearrangement of the film. Its form is of a sort that in HSE06 is almost never as stable as charge +1, except in Ga-rich films with no In.", "r²SCAN": -2.0}, {"member": "cell 7, site 140", "note": "Its form is of a sort that in HSE06 is almost never as stable as charge +1, except in Ga-rich films with no In.", "r²SCAN": -1.0}, {"member": "cell 8, site 138", "note": "Its form leaves a lasting rearrangement of the film. Its form lies over another that a wider search found at its site. Its form is of a sort that in HSE06 is almost never as stable as charge +1, except in Ga-rich films with no In.", "r²SCAN": -1.0}, {"member": "cell 8, site 148", "note": "Its form leaves a lasting rearrangement of the film. Its form is of a sort that in HSE06 is almost never as stable as charge +1, except in Ga-rich films with no In.", "r²SCAN": 0.0}, {"member": "cell 8, site 160", "note": "Its form lies over another that a wider search found at its site. Its form is of a sort that in HSE06 is almost never as stable as charge +1, except in Ga-rich films with no In.", "r²SCAN": 0.0}]}, {"quantity": "the change from the perfect film in the mean initial-state shift of the O within 4 Å of the defect at charge +1, in eV", "methods_and_checks": ["Plane-wave PAW DFT in VASP 6.6.1, with the potentials In_d, Ga_d_GW, Zn, O and H, at 450 eV, in a periodic amorphous cell of about 72 metal atoms, made self-consistent at the one k-point (¼, ¼, ¼). Each run begins with a rough one in PBEsol, which in a charged cell gives a BRMIX warning, as it starts from neutral atoms. Every run is a single point at a structure that r²SCAN relaxed in our DFT code, in a cell that a learned potential had quenched. A defect's structure is a minimum from a search about one site. It needn't be the lowest there, nor its charge the stable one. The cell has one defect for about 100 O, and a uniform background cancels any charge. Its O are matched to the perfect film's by the least movement, which also names any vacant site, and a distance from the defect is from the nearest of that site and its H. r²SCAN and LAK are meta-GGAs, and HSE06 is a screened hybrid. A shift is a core electron's binding energy, as XPS sees it, less its element's mean in the perfect cell. An initial-state shift has no hole, and is that of the depth of r²SCAN's 1s level, for the metals too. A shift with the hole comes from the cost in total energy of taking an electron from one atom's O 1s, In 3d, Ga 2p or Zn 2p shell and out of the cell, while the valence electrons relax, without spin, and the atoms and the other core electrons are held. That cost less the 1s level's depth is set against its mean over eight O, or two atoms of that metal, drawn at random from the perfect cell, and the difference is added to the initial-state shift. A defect's cell is aligned with the perfect one on the levels of the half of the atoms that lie furthest from the defect. The atoms described are any hydroxyl's O, the nearest metal to any H on metal and, where electrons are trapped, the nearby metal or pair of metals whose spheres gain most s electrons in r²SCAN. Beside an H, those must also match the metals that hold the electrons in our DFT code. If that leaves no O or no metal, the most changed one is added, which is that within 4 Å whose 1s level the defect moves most, up or down. In, Ga and Zn count as bonded to O within 2.65, 2.35 and 2.5 Å, and to H within 2.45, 2.2 and 2.25, and H to O within 1.3. An initial-state shift can have the wrong sign beside a defect: in our first 450 or so defects, r²SCAN's hole added 0.4 to 1.0 eV at a hydroxyl, and took 0.3 to 1.0 eV from a metal with trapped electrons, 0.2 ± 0.1 from a hydride's metal and 0.1 ± 0.2 from an O beside a vacancy. Beside a charged defect that was alone, with no free carriers, the shifts would be roughly 0.2 eV higher for each positive charge and lower for each negative one, which can be 100% of them, and that isn't added. The few drawn atoms leave the zero of the shifts with a hole unsure by about 0.04 eV, or 8% of a shift of 0.5 eV. In five defects' cells, a cutoff of 600 eV or four k-points moved r²SCAN's shifts by at most 0.01 eV, or 2% of their mean size. Between gases, such shifts were within about 5% of those of PySCF with all electrons, though each metal had only two or three gases. No larger cell was tried, and no second code has repeated a film. Against hydroxyls' measured O 1s shifts in eight crystalline hydroxides and oxyhydroxides, r²SCAN's were 14% (0.16 eV) off on average, mostly too small, which passes our bar of 25%. LAK's and HSE06's were 12% off. In amorphous InGaZnO₄, ZnGa₂O₄ and ZnAl₂O₄, seven separations of O 1s from a metal's line, less the same in that metal's own oxide, were 92% (0.23 eV) off in r²SCAN, which misses that bar, though the sources themselves scatter by 0.1 to 0.3 eV. The shifts of metal–metal bonds in GaSe and InSe had the right sign and were 33% too small, but are too few for a test. No shift at a vacancy or a hydride was checked."], "members": [{"member": "cell 1, site 114", "r²SCAN": 0.18}, {"member": "cell 1, site 127", "r²SCAN": 0.06}, {"member": "cell 1, site 96", "r²SCAN": -0.05}, {"member": "cell 2, site 126", "r²SCAN": 0.07}, {"member": "cell 2, site 149", "note": "Its form leaves a lasting rearrangement of the film."}, {"member": "cell 2, site 156", "r²SCAN": 0.22}, {"member": "cell 3, site 101", "r²SCAN": -0.01}, {"member": "cell 3, site 167"}, {"member": "cell 3, site 93", "r²SCAN": 0.12}, {"member": "cell 4, site 104", "note": "Its form leaves a lasting rearrangement of the film.", "r²SCAN": 0.2}, {"member": "cell 4, site 160", "r²SCAN": 0.21}, {"member": "cell 4, site 161", "r²SCAN": 0.21}, {"member": "cell 5, site 118", "r²SCAN": 0.25}, {"member": "cell 5, site 152"}, {"member": "cell 5, site 164", "note": "Its form leaves a lasting rearrangement of the film.", "r²SCAN": -0.02}, {"member": "cell 6, site 108", "r²SCAN": 0.26}, {"member": "cell 6, site 112", "r²SCAN": 0.05}, {"member": "cell 6, site 79", "note": "Its form lies over another that a wider search found at its site.", "r²SCAN": -0.08}, {"member": "cell 6, site 79, from a later search", "r²SCAN": 0.0}, {"member": "cell 7, site 112", "r²SCAN": -0.11}, {"member": "cell 7, site 136", "r²SCAN": 0.13}, {"member": "cell 7, site 140", "note": "Its form leaves a lasting rearrangement of the film.", "r²SCAN": -0.02}, {"member": "cell 8, site 138", "r²SCAN": 0.2}, {"member": "cell 8, site 148", "note": "Its form leaves a lasting rearrangement of the film.", "r²SCAN": 0.32}, {"member": "cell 8, site 160", "r²SCAN": -0.04}]}, {"quantity": "the change from the perfect film in the number of the cell's O with an initial-state shift of over +0.8 eV at charge +1", "methods_and_checks": ["Plane-wave PAW DFT in VASP 6.6.1, with the potentials In_d, Ga_d_GW, Zn, O and H, at 450 eV, in a periodic amorphous cell of about 72 metal atoms, made self-consistent at the one k-point (¼, ¼, ¼). Each run begins with a rough one in PBEsol, which in a charged cell gives a BRMIX warning, as it starts from neutral atoms. Every run is a single point at a structure that r²SCAN relaxed in our DFT code, in a cell that a learned potential had quenched. A defect's structure is a minimum from a search about one site. It needn't be the lowest there, nor its charge the stable one. The cell has one defect for about 100 O, and a uniform background cancels any charge. Its O are matched to the perfect film's by the least movement, which also names any vacant site, and a distance from the defect is from the nearest of that site and its H. r²SCAN and LAK are meta-GGAs, and HSE06 is a screened hybrid. A shift is a core electron's binding energy, as XPS sees it, less its element's mean in the perfect cell. An initial-state shift has no hole, and is that of the depth of r²SCAN's 1s level, for the metals too. A shift with the hole comes from the cost in total energy of taking an electron from one atom's O 1s, In 3d, Ga 2p or Zn 2p shell and out of the cell, while the valence electrons relax, without spin, and the atoms and the other core electrons are held. That cost less the 1s level's depth is set against its mean over eight O, or two atoms of that metal, drawn at random from the perfect cell, and the difference is added to the initial-state shift. A defect's cell is aligned with the perfect one on the levels of the half of the atoms that lie furthest from the defect. The atoms described are any hydroxyl's O, the nearest metal to any H on metal and, where electrons are trapped, the nearby metal or pair of metals whose spheres gain most s electrons in r²SCAN. Beside an H, those must also match the metals that hold the electrons in our DFT code. If that leaves no O or no metal, the most changed one is added, which is that within 4 Å whose 1s level the defect moves most, up or down. In, Ga and Zn count as bonded to O within 2.65, 2.35 and 2.5 Å, and to H within 2.45, 2.2 and 2.25, and H to O within 1.3. An initial-state shift can have the wrong sign beside a defect: in our first 450 or so defects, r²SCAN's hole added 0.4 to 1.0 eV at a hydroxyl, and took 0.3 to 1.0 eV from a metal with trapped electrons, 0.2 ± 0.1 from a hydride's metal and 0.1 ± 0.2 from an O beside a vacancy. Beside a charged defect that was alone, with no free carriers, the shifts would be roughly 0.2 eV higher for each positive charge and lower for each negative one, which can be 100% of them, and that isn't added. The few drawn atoms leave the zero of the shifts with a hole unsure by about 0.04 eV, or 8% of a shift of 0.5 eV. In five defects' cells, a cutoff of 600 eV or four k-points moved r²SCAN's shifts by at most 0.01 eV, or 2% of their mean size. Between gases, such shifts were within about 5% of those of PySCF with all electrons, though each metal had only two or three gases. No larger cell was tried, and no second code has repeated a film. Against hydroxyls' measured O 1s shifts in eight crystalline hydroxides and oxyhydroxides, r²SCAN's were 14% (0.16 eV) off on average, mostly too small, which passes our bar of 25%. LAK's and HSE06's were 12% off. In amorphous InGaZnO₄, ZnGa₂O₄ and ZnAl₂O₄, seven separations of O 1s from a metal's line, less the same in that metal's own oxide, were 92% (0.23 eV) off in r²SCAN, which misses that bar, though the sources themselves scatter by 0.1 to 0.3 eV. The shifts of metal–metal bonds in GaSe and InSe had the right sign and were 33% too small, but are too few for a test. No shift at a vacancy or a hydride was checked."], "members": [{"member": "cell 1, site 114", "r²SCAN": 3.0}, {"member": "cell 1, site 127", "r²SCAN": -1.0}, {"member": "cell 1, site 96", "r²SCAN": 1.0}, {"member": "cell 2, site 126", "r²SCAN": 1.0}, {"member": "cell 2, site 149", "note": "Its form leaves a lasting rearrangement of the film.", "r²SCAN": -1.0}, {"member": "cell 2, site 156", "r²SCAN": 2.0}, {"member": "cell 3, site 101", "r²SCAN": -3.0}, {"member": "cell 3, site 167", "r²SCAN": 1.0}, {"member": "cell 3, site 93", "r²SCAN": -3.0}, {"member": "cell 4, site 104", "note": "Its form leaves a lasting rearrangement of the film.", "r²SCAN": 1.0}, {"member": "cell 4, site 160", "r²SCAN": 2.0}, {"member": "cell 4, site 161", "r²SCAN": 2.0}, {"member": "cell 5, site 118", "r²SCAN": 0.0}, {"member": "cell 5, site 152", "r²SCAN": -1.0}, {"member": "cell 5, site 164", "note": "Its form leaves a lasting rearrangement of the film.", "r²SCAN": 2.0}, {"member": "cell 6, site 108", "r²SCAN": 1.0}, {"member": "cell 6, site 112", "r²SCAN": -1.0}, {"member": "cell 6, site 79", "note": "Its form lies over another that a wider search found at its site.", "r²SCAN": -1.0}, {"member": "cell 6, site 79, from a later search", "r²SCAN": 1.0}, {"member": "cell 7, site 112", "r²SCAN": -3.0}, {"member": "cell 7, site 136", "r²SCAN": 1.0}, {"member": "cell 7, site 140", "note": "Its form leaves a lasting rearrangement of the film.", "r²SCAN": -2.0}, {"member": "cell 8, site 138", "r²SCAN": 1.0}, {"member": "cell 8, site 148", "note": "Its form leaves a lasting rearrangement of the film.", "r²SCAN": 3.0}, {"member": "cell 8, site 160", "r²SCAN": 0.0}]}, {"quantity": "the Ga 2p shift of the nearest metal to an H on metal at charge −1 (with two electrons trapped on metals), with the hole, in eV", "methods_and_checks": ["Plane-wave PAW DFT in VASP 6.6.1, with the potentials In_d, Ga_d_GW, Zn, O and H, at 450 eV, in a periodic amorphous cell of about 72 metal atoms, made self-consistent at the one k-point (¼, ¼, ¼). Each run begins with a rough one in PBEsol, which in a charged cell gives a BRMIX warning, as it starts from neutral atoms. Every run is a single point at a structure that r²SCAN relaxed in our DFT code, in a cell that a learned potential had quenched. A defect's structure is a minimum from a search about one site. It needn't be the lowest there, nor its charge the stable one. The cell has one defect for about 100 O, and a uniform background cancels any charge. Its O are matched to the perfect film's by the least movement, which also names any vacant site, and a distance from the defect is from the nearest of that site and its H. r²SCAN and LAK are meta-GGAs, and HSE06 is a screened hybrid. A shift is a core electron's binding energy, as XPS sees it, less its element's mean in the perfect cell. An initial-state shift has no hole, and is that of the depth of r²SCAN's 1s level, for the metals too. A shift with the hole comes from the cost in total energy of taking an electron from one atom's O 1s, In 3d, Ga 2p or Zn 2p shell and out of the cell, while the valence electrons relax, without spin, and the atoms and the other core electrons are held. That cost less the 1s level's depth is set against its mean over eight O, or two atoms of that metal, drawn at random from the perfect cell, and the difference is added to the initial-state shift. A defect's cell is aligned with the perfect one on the levels of the half of the atoms that lie furthest from the defect. The atoms described are any hydroxyl's O, the nearest metal to any H on metal and, where electrons are trapped, the nearby metal or pair of metals whose spheres gain most s electrons in r²SCAN. Beside an H, those must also match the metals that hold the electrons in our DFT code. If that leaves no O or no metal, the most changed one is added, which is that within 4 Å whose 1s level the defect moves most, up or down. In, Ga and Zn count as bonded to O within 2.65, 2.35 and 2.5 Å, and to H within 2.45, 2.2 and 2.25, and H to O within 1.3. An initial-state shift can have the wrong sign beside a defect: in our first 450 or so defects, r²SCAN's hole added 0.4 to 1.0 eV at a hydroxyl, and took 0.3 to 1.0 eV from a metal with trapped electrons, 0.2 ± 0.1 from a hydride's metal and 0.1 ± 0.2 from an O beside a vacancy. Beside a charged defect that was alone, with no free carriers, the shifts would be roughly 0.2 eV higher for each positive charge and lower for each negative one, which can be 100% of them, and that isn't added. The few drawn atoms leave the zero of the shifts with a hole unsure by about 0.04 eV, or 8% of a shift of 0.5 eV. In five defects' cells, a cutoff of 600 eV or four k-points moved r²SCAN's shifts by at most 0.01 eV, or 2% of their mean size. Between gases, such shifts were within about 5% of those of PySCF with all electrons, though each metal had only two or three gases. No larger cell was tried, and no second code has repeated a film. Against hydroxyls' measured O 1s shifts in eight crystalline hydroxides and oxyhydroxides, r²SCAN's were 14% (0.16 eV) off on average, mostly too small, which passes our bar of 25%. LAK's and HSE06's were 12% off. In amorphous InGaZnO₄, ZnGa₂O₄ and ZnAl₂O₄, seven separations of O 1s from a metal's line, less the same in that metal's own oxide, were 92% (0.23 eV) off in r²SCAN, which misses that bar, though the sources themselves scatter by 0.1 to 0.3 eV. The shifts of metal–metal bonds in GaSe and InSe had the right sign and were 33% too small, but are too few for a test. No shift at a vacancy or a hydride was checked."], "members": [{"member": "cell 1, site 114, Ga 20 (4 O and 1 H)", "note": "Its form is of a sort that in HSE06 is almost never as stable as charge +1, except in Ga-rich films with no In.", "r²SCAN": 0.01, "LAK": 0.08, "HSE06": 0.0}, {"member": "cell 1, site 127, Ga 7 (3 O and 1 H)", "note": "Its form is of a sort that in HSE06 is almost never as stable as charge +1, except in Ga-rich films with no In."}, {"member": "cell 1, site 96, from a later search, Ga 17 (3 O and 1 H)", "note": "Its form lies over another that a wider search found at its site. Its form is of a sort that in HSE06 is almost never as stable as charge +1, except in Ga-rich films with no In.", "r²SCAN": 0.45, "LAK": 0.5, "HSE06": 0.49}, {"member": "cell 2, site 149, Ga 15 (4 O and 1 H)", "note": "Its form is of a sort that in HSE06 is almost never as stable as charge +1, except in Ga-rich films with no In.", "r²SCAN": -0.83, "LAK": -0.81}, {"member": "cell 2, site 156, Ga 5 (3 O and 1 H)", "note": "Its form is of a sort that in HSE06 is almost never as stable as charge +1, except in Ga-rich films with no In.", "r²SCAN": -0.14, "LAK": -0.11, "HSE06": -0.15}, {"member": "cell 3, site 101, Ga 31 (4 O and 1 H)", "note": "Its form is of a sort that in HSE06 is almost never as stable as charge +1, except in Ga-rich films with no In.", "r²SCAN": -0.43, "LAK": -0.4, "HSE06": -0.49}, {"member": "cell 3, site 167, Ga 26 (4 O and 1 H)", "note": "Its form is of a sort that in HSE06 is almost never as stable as charge +1, except in Ga-rich films with no In.", "LAK": -0.29, "HSE06": -0.34}, {"member": "cell 3, site 93, Ga 21 (4 O and 1 H)", "note": "Its form is of a sort that in HSE06 is almost never as stable as charge +1, except in Ga-rich films with no In.", "r²SCAN": -0.71, "LAK": -0.69, "HSE06": -0.75}, {"member": "cell 4, site 104, Ga 34 (4 O and 1 H)", "note": "Its form is of a sort that in HSE06 is almost never as stable as charge +1, except in Ga-rich films with no In.", "r²SCAN": 0.48, "LAK": 0.53, "HSE06": 0.51}, {"member": "cell 5, site 118, Ga 29 (4 O and 1 H)", "note": "Its form lies over another that a wider search found at its site. Its form is of a sort that in HSE06 is almost never as stable as charge +1, except in Ga-rich films with no In.", "r²SCAN": -0.47, "LAK": -0.44, "HSE06": -0.48}, {"note": "Its form is of a sort that in HSE06 is almost never as stable as charge +1, except in Ga-rich films with no In.", "r²SCAN": -0.45, "LAK": -0.45, "HSE06": -0.48}, {"member": "cell 5, site 164, Ga 15 (3 O and 1 H)", "note": "Its form is of a sort that in HSE06 is almost never as stable as charge +1, except in Ga-rich films with no In.", "r²SCAN": -0.09, "LAK": -0.07, "HSE06": -0.11}, {"member": "cell 6, site 112, Ga 4 (3 O and 1 H)", "note": "Its form is of a sort that in HSE06 is almost never as stable as charge +1, except in Ga-rich films with no In.", "r²SCAN": -0.45, "LAK": -0.46, "HSE06": -0.51}, {"member": "cell 6, site 79, Ga 40 (3 O and 1 H)", "note": "Its form is of a sort that in HSE06 is almost never as stable as charge +1, except in Ga-rich films with no In.", "r²SCAN": -0.49, "LAK": -0.52, "HSE06": -0.55}, {"member": "cell 7, site 112, Ga 41 (4 O and 1 H)", "note": "Its form is shallow in r²SCAN, and may ionise in a larger cell. Its form lies over another that a wider search found at its site. Its form is of a sort that in HSE06 is almost never as stable as charge +1, except in Ga-rich films with no In.", "r²SCAN": -0.15, "LAK": -0.12, "HSE06": -0.18}, {"member": "cell 7, site 136, Ga 24 (3 O and 1 H)", "note": "Its form leaves a lasting rearrangement of the film. Its form is of a sort that in HSE06 is almost never as stable as charge +1, except in Ga-rich films with no In.", "r²SCAN": 0.18, "LAK": 0.2, "HSE06": 0.17}, {"member": "cell 7, site 140, Ga 14 (3 O and 1 H)", "note": "Its form is of a sort that in HSE06 is almost never as stable as charge +1, except in Ga-rich films with no In.", "r²SCAN": -0.18, "LAK": -0.15, "HSE06": -0.21}, {"member": "cell 8, site 138, Ga 13 (3 O and 1 H)", "note": "Its form leaves a lasting rearrangement of the film. Its form lies over another that a wider search found at its site. Its form is of a sort that in HSE06 is almost never as stable as charge +1, except in Ga-rich films with no In.", "r²SCAN": -0.05, "LAK": -0.03, "HSE06": -0.04}, {"member": "cell 8, site 148, Ga 32 (3 O and 1 H)", "note": "Its form leaves a lasting rearrangement of the film. Its form is of a sort that in HSE06 is almost never as stable as charge +1, except in Ga-rich films with no In.", "r²SCAN": -0.11, "LAK": -0.11, "HSE06": -0.13}, {"member": "cell 8, site 160, Ga 33 (4 O and 1 H)", "note": "Its form lies over another that a wider search found at its site. Its form is of a sort that in HSE06 is almost never as stable as charge +1, except in Ga-rich films with no In.", "r²SCAN": 0.18, "LAK": 0.25, "HSE06": 0.21}]}, {"quantity": "the Ga 2p shift of the nearest metal to an H on metal at charge +1, with the hole, in eV", "methods_and_checks": ["Plane-wave PAW DFT in VASP 6.6.1, with the potentials In_d, Ga_d_GW, Zn, O and H, at 450 eV, in a periodic amorphous cell of about 72 metal atoms, made self-consistent at the one k-point (¼, ¼, ¼). Each run begins with a rough one in PBEsol, which in a charged cell gives a BRMIX warning, as it starts from neutral atoms. Every run is a single point at a structure that r²SCAN relaxed in our DFT code, in a cell that a learned potential had quenched. A defect's structure is a minimum from a search about one site. It needn't be the lowest there, nor its charge the stable one. The cell has one defect for about 100 O, and a uniform background cancels any charge. Its O are matched to the perfect film's by the least movement, which also names any vacant site, and a distance from the defect is from the nearest of that site and its H. r²SCAN and LAK are meta-GGAs, and HSE06 is a screened hybrid. A shift is a core electron's binding energy, as XPS sees it, less its element's mean in the perfect cell. An initial-state shift has no hole, and is that of the depth of r²SCAN's 1s level, for the metals too. A shift with the hole comes from the cost in total energy of taking an electron from one atom's O 1s, In 3d, Ga 2p or Zn 2p shell and out of the cell, while the valence electrons relax, without spin, and the atoms and the other core electrons are held. That cost less the 1s level's depth is set against its mean over eight O, or two atoms of that metal, drawn at random from the perfect cell, and the difference is added to the initial-state shift. A defect's cell is aligned with the perfect one on the levels of the half of the atoms that lie furthest from the defect. The atoms described are any hydroxyl's O, the nearest metal to any H on metal and, where electrons are trapped, the nearby metal or pair of metals whose spheres gain most s electrons in r²SCAN. Beside an H, those must also match the metals that hold the electrons in our DFT code. If that leaves no O or no metal, the most changed one is added, which is that within 4 Å whose 1s level the defect moves most, up or down. In, Ga and Zn count as bonded to O within 2.65, 2.35 and 2.5 Å, and to H within 2.45, 2.2 and 2.25, and H to O within 1.3. An initial-state shift can have the wrong sign beside a defect: in our first 450 or so defects, r²SCAN's hole added 0.4 to 1.0 eV at a hydroxyl, and took 0.3 to 1.0 eV from a metal with trapped electrons, 0.2 ± 0.1 from a hydride's metal and 0.1 ± 0.2 from an O beside a vacancy. Beside a charged defect that was alone, with no free carriers, the shifts would be roughly 0.2 eV higher for each positive charge and lower for each negative one, which can be 100% of them, and that isn't added. The few drawn atoms leave the zero of the shifts with a hole unsure by about 0.04 eV, or 8% of a shift of 0.5 eV. In five defects' cells, a cutoff of 600 eV or four k-points moved r²SCAN's shifts by at most 0.01 eV, or 2% of their mean size. Between gases, such shifts were within about 5% of those of PySCF with all electrons, though each metal had only two or three gases. No larger cell was tried, and no second code has repeated a film. Against hydroxyls' measured O 1s shifts in eight crystalline hydroxides and oxyhydroxides, r²SCAN's were 14% (0.16 eV) off on average, mostly too small, which passes our bar of 25%. LAK's and HSE06's were 12% off. In amorphous InGaZnO₄, ZnGa₂O₄ and ZnAl₂O₄, seven separations of O 1s from a metal's line, less the same in that metal's own oxide, were 92% (0.23 eV) off in r²SCAN, which misses that bar, though the sources themselves scatter by 0.1 to 0.3 eV. The shifts of metal–metal bonds in GaSe and InSe had the right sign and were 33% too small, but are too few for a test. No shift at a vacancy or a hydride was checked."], "members": [{"member": "cell 1, site 114, Ga 32 (3 O and 1 H)", "r²SCAN": 0.46, "LAK": 0.48, "HSE06": 0.51}, {"member": "cell 1, site 127, Ga 28 (3 O and 1 H)", "r²SCAN": -0.08, "LAK": -0.06, "HSE06": -0.07}, {"member": "cell 1, site 96, Ga 17 (3 O and 1 H)", "r²SCAN": -0.11, "LAK": -0.09, "HSE06": -0.11}, {"member": "cell 2, site 126, Ga 8 (3 O and 1 H)", "r²SCAN": -0.09, "LAK": -0.1, "HSE06": -0.11}, {"member": "cell 2, site 149, Ga 15 (4 O and 1 H)", "note": "Its form leaves a lasting rearrangement of the film.", "r²SCAN": -0.98, "LAK": -0.97, "HSE06": -1.06}, {"member": "cell 2, site 156, Ga 5 (4 O and 1 H)", "r²SCAN": 0.08, "LAK": 0.13, "HSE06": 0.11}, {"member": "cell 3, site 101, Ga 7 (3 O and 1 H)", "LAK": 0.18, "HSE06": 0.18}, {"member": "cell 3, site 167, Ga 14 (3 O and 1 H)", "r²SCAN": 0.25, "LAK": 0.26}, {"member": "cell 3, site 93, Ga 40 (3 O and 1 H)", "r²SCAN": 0.0, "LAK": 0.0, "HSE06": -0.02}, {"member": "cell 4, site 104, Ga 34 (4 O and 1 H)", "note": "Its form leaves a lasting rearrangement of the film.", "r²SCAN": -0.21}, {"member": "cell 4, site 160, Ga 38 (3 O and 1 H)", "r²SCAN": -0.16, "LAK": -0.17, "HSE06": -0.21}, {"member": "cell 4, site 161, Ga 42 (3 O and 1 H)", "r²SCAN": 0.05, "LAK": 0.05, "HSE06": 0.04}, {"member": "cell 5, site 118, Ga 33 (3 O and 1 H)", "r²SCAN": 0.13, "LAK": 0.14, "HSE06": 0.13}, {"member": "cell 5, site 164, Ga 15 (3 O and 1 H)", "note": "Its form leaves a lasting rearrangement of the film.", "r²SCAN": -0.17, "LAK": -0.15, "HSE06": -0.18}, {"r²SCAN": 0.4, "LAK": 0.4, "HSE06": 0.43}, {"member": "cell 6, site 112, Ga 39 (3 O and 1 H)", "r²SCAN": -0.06, "LAK": -0.07, "HSE06": -0.1}, {"member": "cell 6, site 79, Ga 40 (3 O and 1 H)", "note": "Its form lies over another that a wider search found at its site.", "r²SCAN": 0.36, "LAK": 0.35, "HSE06": 0.38}, {"member": "cell 6, site 79, from a later search, Ga 40 (3 O and 1 H)", "r²SCAN": -0.34, "LAK": -0.36, "HSE06": -0.4}, {"member": "cell 7, site 112, Ga 41 (4 O and 1 H)", "r²SCAN": 0.05, "LAK": 0.08, "HSE06": 0.05}, {"member": "cell 7, site 136, Ga 24 (3 O and 1 H)", "r²SCAN": 0.56, "LAK": 0.6, "HSE06": 0.57}, {"member": "cell 7, site 140, Ga 45 (3 O and 1 H)", "note": "Its form leaves a lasting rearrangement of the film.", "r²SCAN": 0.63, "LAK": 0.66, "HSE06": 0.67}, {"member": "cell 8, site 148, Ga 32 (3 O and 1 H)", "note": "Its form leaves a lasting rearrangement of the film.", "r²SCAN": 0.33, "LAK": 0.33, "HSE06": 0.34}, {"member": "cell 8, site 160, Ga 33 (4 O and 1 H)", "r²SCAN": 0.07, "LAK": 0.12, "HSE06": 0.09}]}, {"quantity": "the Ga 2p shift of a metal with a share of the trapped electrons at charge −1 (with two electrons trapped on metals), with the hole, in eV", "methods_and_checks": ["Plane-wave PAW DFT in VASP 6.6.1, with the potentials In_d, Ga_d_GW, Zn, O and H, at 450 eV, in a periodic amorphous cell of about 72 metal atoms, made self-consistent at the one k-point (¼, ¼, ¼). Each run begins with a rough one in PBEsol, which in a charged cell gives a BRMIX warning, as it starts from neutral atoms. Every run is a single point at a structure that r²SCAN relaxed in our DFT code, in a cell that a learned potential had quenched. A defect's structure is a minimum from a search about one site. It needn't be the lowest there, nor its charge the stable one. The cell has one defect for about 100 O, and a uniform background cancels any charge. Its O are matched to the perfect film's by the least movement, which also names any vacant site, and a distance from the defect is from the nearest of that site and its H. r²SCAN and LAK are meta-GGAs, and HSE06 is a screened hybrid. A shift is a core electron's binding energy, as XPS sees it, less its element's mean in the perfect cell. An initial-state shift has no hole, and is that of the depth of r²SCAN's 1s level, for the metals too. A shift with the hole comes from the cost in total energy of taking an electron from one atom's O 1s, In 3d, Ga 2p or Zn 2p shell and out of the cell, while the valence electrons relax, without spin, and the atoms and the other core electrons are held. That cost less the 1s level's depth is set against its mean over eight O, or two atoms of that metal, drawn at random from the perfect cell, and the difference is added to the initial-state shift. A defect's cell is aligned with the perfect one on the levels of the half of the atoms that lie furthest from the defect. The atoms described are any hydroxyl's O, the nearest metal to any H on metal and, where electrons are trapped, the nearby metal or pair of metals whose spheres gain most s electrons in r²SCAN. Beside an H, those must also match the metals that hold the electrons in our DFT code. If that leaves no O or no metal, the most changed one is added, which is that within 4 Å whose 1s level the defect moves most, up or down. In, Ga and Zn count as bonded to O within 2.65, 2.35 and 2.5 Å, and to H within 2.45, 2.2 and 2.25, and H to O within 1.3. An initial-state shift can have the wrong sign beside a defect: in our first 450 or so defects, r²SCAN's hole added 0.4 to 1.0 eV at a hydroxyl, and took 0.3 to 1.0 eV from a metal with trapped electrons, 0.2 ± 0.1 from a hydride's metal and 0.1 ± 0.2 from an O beside a vacancy. Beside a charged defect that was alone, with no free carriers, the shifts would be roughly 0.2 eV higher for each positive charge and lower for each negative one, which can be 100% of them, and that isn't added. The few drawn atoms leave the zero of the shifts with a hole unsure by about 0.04 eV, or 8% of a shift of 0.5 eV. In five defects' cells, a cutoff of 600 eV or four k-points moved r²SCAN's shifts by at most 0.01 eV, or 2% of their mean size. Between gases, such shifts were within about 5% of those of PySCF with all electrons, though each metal had only two or three gases. No larger cell was tried, and no second code has repeated a film. Against hydroxyls' measured O 1s shifts in eight crystalline hydroxides and oxyhydroxides, r²SCAN's were 14% (0.16 eV) off on average, mostly too small, which passes our bar of 25%. LAK's and HSE06's were 12% off. In amorphous InGaZnO₄, ZnGa₂O₄ and ZnAl₂O₄, seven separations of O 1s from a metal's line, less the same in that metal's own oxide, were 92% (0.23 eV) off in r²SCAN, which misses that bar, though the sources themselves scatter by 0.1 to 0.3 eV. The shifts of metal–metal bonds in GaSe and InSe had the right sign and were 33% too small, but are too few for a test. No shift at a vacancy or a hydride was checked."], "members": [{"member": "cell 1, site 114, Ga 32 (3 O)", "note": "Its form is of a sort that in HSE06 is almost never as stable as charge +1, except in Ga-rich films with no In.", "r²SCAN": -0.5, "LAK": -0.49, "HSE06": -0.53}, {"member": "cell 1, site 114, Ga 45 (4 O)", "note": "Its form is of a sort that in HSE06 is almost never as stable as charge +1, except in Ga-rich films with no In.", "r²SCAN": -0.43, "HSE06": -0.46}, {"member": "cell 1, site 127, Ga 28 (3 O)", "note": "Its form is of a sort that in HSE06 is almost never as stable as charge +1, except in Ga-rich films with no In.", "r²SCAN": -0.87, "LAK": -0.82, "HSE06": -0.92}, {"member": "cell 1, site 96, Ga 12 (2 O and 1 H)", "note": "Its form lies over another that a wider search found at its site. Its form is of a sort that in HSE06 is almost never as stable as charge +1, except in Ga-rich films with no In.", "r²SCAN": -0.35, "LAK": -0.35, "HSE06": -0.34}, {"member": "cell 1, site 96, Ga 17 (3 O)", "note": "Its form lies over another that a wider search found at its site. Its form is of a sort that in HSE06 is almost never as stable as charge +1, except in Ga-rich films with no In.", "r²SCAN": -0.2, "LAK": -0.18, "HSE06": -0.2}, {"member": "cell 1, site 96, from a later search, Ga 12 (2 O and 1 H)", "note": "Its form lies over another that a wider search found at its site. Its form is of a sort that in HSE06 is almost never as stable as charge +1, except in Ga-rich films with no In.", "r²SCAN": -0.2}, {"member": "cell 2, site 126, Ga 24 (3 O and 1 H)", "note": "Its form leaves a lasting rearrangement of the film. Its form lies over another that a wider search found at its site. Its form is of a sort that in HSE06 is almost never as stable as charge +1, except in Ga-rich films with no In.", "r²SCAN": -0.44, "LAK": -0.43, "HSE06": -0.45}, {"member": "cell 2, site 126, Ga 34 (3 O)", "note": "Its form leaves a lasting rearrangement of the film. Its form lies over another that a wider search found at its site. Its form is of a sort that in HSE06 is almost never as stable as charge +1, except in Ga-rich films with no In.", "r²SCAN": -0.38, "LAK": -0.36, "HSE06": -0.39}, {"member": "cell 2, site 126, from a later search, Ga 8 (3 O)", "note": "Its form leaves a lasting rearrangement of the film. Its form is of a sort that in HSE06 is almost never as stable as charge +1, except in Ga-rich films with no In.", "r²SCAN": -0.74, "LAK": -0.74, "HSE06": -0.78}, {"member": "cell 2, site 149, Ga 25 (3 O)", "note": "Its form is of a sort that in HSE06 is almost never as stable as charge +1, except in Ga-rich films with no In.", "r²SCAN": -0.53, "LAK": -0.54, "HSE06": -0.58}, {"member": "cell 2, site 149, Ga 40 (3 O)", "note": "Its form is of a sort that in HSE06 is almost never as stable as charge +1, except in Ga-rich films with no In.", "r²SCAN": -0.46, "LAK": -0.49, "HSE06": -0.49}, {"member": "cell 2, site 156, Ga 12 (3 O)", "note": "Its form is of a sort that in HSE06 is almost never as stable as charge +1, except in Ga-rich films with no In.", "r²SCAN": -0.61, "LAK": -0.61, "HSE06": -0.66}, {"member": "cell 2, site 156, Ga 44 (3 O)", "note": "Its form is of a sort that in HSE06 is almost never as stable as charge +1, except in Ga-rich films with no In.", "r²SCAN": -0.58, "LAK": -0.6, "HSE06": -0.61}, {"member": "cell 3, site 101, Ga 0 (3 O)", "note": "Its form is of a sort that in HSE06 is almost never as stable as charge +1, except in Ga-rich films with no In.", "HSE06": -0.23}, {"member": "cell 3, site 101, Ga 7 (3 O and 1 H)", "note": "Its form is of a sort that in HSE06 is almost never as stable as charge +1, except in Ga-rich films with no In.", "r²SCAN": -0.38, "LAK": -0.42, "HSE06": -0.43}, {"member": "cell 3, site 167, Ga 1 (4 O)", "note": "Its form is of a sort that in HSE06 is almost never as stable as charge +1, except in Ga-rich films with no In.", "r²SCAN": -0.96, "LAK": -0.98, "HSE06": -1.08}, {"member": "cell 3, site 93, Ga 40 (3 O)", "note": "Its form is of a sort that in HSE06 is almost never as stable as charge +1, except in Ga-rich films with no In.", "r²SCAN": -0.95, "LAK": -0.97, "HSE06": -1.03}, {"member": "cell 4, site 104, Ga 10 (3 O)", "note": "Its form is of a sort that in HSE06 is almost never as stable as charge +1, except in Ga-rich films with no In.", "r²SCAN": -0.35, "LAK": -0.37, "HSE06": -0.4}, {"member": "cell 4, site 104, Ga 18 (3 O)", "note": "Its form is of a sort that in HSE06 is almost never as stable as charge +1, except in Ga-rich films with no In.", "r²SCAN": -0.42, "LAK": -0.45, "HSE06": -0.47}, {"member": "cell 4, site 160, Ga 38 (3 O)", "note": "Its form lies over another that a wider search found at its site. Its form is of a sort that in HSE06 is almost never as stable as charge +1, except in Ga-rich films with no In.", "r²SCAN": -0.4, "LAK": -0.39, "HSE06": -0.43}, {"member": "cell 4, site 160, Ga 5 (3 O)", "note": "Its form lies over another that a wider search found at its site. Its form is of a sort that in HSE06 is almost never as stable as charge +1, except in Ga-rich films with no In.", "r²SCAN": -0.53, "LAK": -0.52, "HSE06": -0.58}, {"member": "cell 4, site 161, Ga 42 (2 O and 1 H)", "note": "Its form lies over another that a wider search found at its site. Its form is of a sort that in HSE06 is almost never as stable as charge +1, except in Ga-rich films with no In.", "r²SCAN": -0.58, "LAK": -0.58, "HSE06": -0.63}, {"member": "cell 5, site 118, Ga 33 (3 O)", "note": "Its form lies over another that a wider search found at its site. Its form is of a sort that in HSE06 is almost never as stable as charge +1, except in Ga-rich films with no In.", "r²SCAN": -0.92, "LAK": -0.91, "HSE06": -0.97}, {"note": "Its form is of a sort that in HSE06 is almost never as stable as charge +1, except in Ga-rich films with no In.", "r²SCAN": -0.93, "LAK": -0.98, "HSE06": -0.98}, {"note": "Its form is of a sort that in HSE06 is almost never as stable as charge +1, except in Ga-rich films with no In.", "r²SCAN": -0.42, "HSE06": -0.44}, {"member": "cell 5, site 164, Ga 26 (3 O)", "note": "Its form is of a sort that in HSE06 is almost never as stable as charge +1, except in Ga-rich films with no In.", "r²SCAN": -0.67, "LAK": -0.66, "HSE06": -0.72}, {"note": "Its form is of a sort that in HSE06 is almost never as stable as charge +1, except in Ga-rich films with no In."}, {"member": "cell 6, site 112, Ga 29 (3 O)", "note": "Its form is of a sort that in HSE06 is almost never as stable as charge +1, except in Ga-rich films with no In.", "r²SCAN": -0.46, "LAK": -0.49, "HSE06": -0.51}, {"member": "cell 6, site 112, Ga 39 (3 O)", "note": "Its form is of a sort that in HSE06 is almost never as stable as charge +1, except in Ga-rich films with no In.", "r²SCAN": -0.45, "LAK": -0.48, "HSE06": -0.5}, {"member": "cell 6, site 79, Ga 24 (3 O)", "note": "Its form is of a sort that in HSE06 is almost never as stable as charge +1, except in Ga-rich films with no In.", "r²SCAN": -0.43, "LAK": -0.44, "HSE06": -0.47}, {"member": "cell 6, site 79, Ga 35 (3 O)", "note": "Its form is of a sort that in HSE06 is almost never as stable as charge +1, except in Ga-rich films with no In.", "r²SCAN": -0.44, "LAK": -0.46, "HSE06": -0.49}, {"member": "cell 7, site 112, Ga 13 (3 O)", "note": "Its form is shallow in r²SCAN, and may ionise in a larger cell. Its form lies over another that a wider search found at its site. Its form is of a sort that in HSE06 is almost never as stable as charge +1, except in Ga-rich films with no In.", "r²SCAN": -1.08, "LAK": -1.08, "HSE06": -1.19}, {"member": "cell 7, site 136, Ga 12 (3 O)", "note": "Its form leaves a lasting rearrangement of the film. Its form is of a sort that in HSE06 is almost never as stable as charge +1, except in Ga-rich films with no In.", "r²SCAN": -0.82, "HSE06": -0.9}, {"member": "cell 7, site 136, Ga 7 (3 O)", "note": "Its form leaves a lasting rearrangement of the film. Its form is of a sort that in HSE06 is almost never as stable as charge +1, except in Ga-rich films with no In.", "r²SCAN": -0.53, "LAK": -0.55, "HSE06": -0.59}, {"member": "cell 7, site 140, Ga 18 (3 O)", "note": "Its form is of a sort that in HSE06 is almost never as stable as charge +1, except in Ga-rich films with no In.", "r²SCAN": -0.77, "LAK": -0.8, "HSE06": -0.84}, {"member": "cell 7, site 140, Ga 45 (3 O and 1 H)", "note": "Its form is of a sort that in HSE06 is almost never as stable as charge +1, except in Ga-rich films with no In.", "r²SCAN": -0.4, "HSE06": -0.45}, {"member": "cell 8, site 138, Ga 39 (3 O)", "note": "Its form leaves a lasting rearrangement of the film. Its form lies over another that a wider search found at its site. Its form is of a sort that in HSE06 is almost never as stable as charge +1, except in Ga-rich films with no In.", "r²SCAN": -1.02, "LAK": -1.02, "HSE06": -1.1}, {"member": "cell 8, site 148, Ga 35 (3 O)", "note": "Its form leaves a lasting rearrangement of the film. Its form is of a sort that in HSE06 is almost never as stable as charge +1, except in Ga-rich films with no In.", "r²SCAN": -1.02, "LAK": -1.04, "HSE06": -1.11}, {"member": "cell 8, site 160, Ga 15 (3 O)", "note": "Its form lies over another that a wider search found at its site. Its form is of a sort that in HSE06 is almost never as stable as charge +1, except in Ga-rich films with no In.", "r²SCAN": -0.59, "LAK": -0.59}, {"member": "cell 8, site 160, Ga 6 (3 O)", "note": "Its form lies over another that a wider search found at its site. Its form is of a sort that in HSE06 is almost never as stable as charge +1, except in Ga-rich films with no In.", "r²SCAN": -0.7, "LAK": -0.71, "HSE06": -0.76}]}, {"quantity": "the O 1s shift of the most changed O within 4 Å at charge −1 (with two electrons trapped on metals), with the hole, in eV", "methods_and_checks": ["Plane-wave PAW DFT in VASP 6.6.1, with the potentials In_d, Ga_d_GW, Zn, O and H, at 450 eV, in a periodic amorphous cell of about 72 metal atoms, made self-consistent at the one k-point (¼, ¼, ¼). Each run begins with a rough one in PBEsol, which in a charged cell gives a BRMIX warning, as it starts from neutral atoms. Every run is a single point at a structure that r²SCAN relaxed in our DFT code, in a cell that a learned potential had quenched. A defect's structure is a minimum from a search about one site. It needn't be the lowest there, nor its charge the stable one. The cell has one defect for about 100 O, and a uniform background cancels any charge. Its O are matched to the perfect film's by the least movement, which also names any vacant site, and a distance from the defect is from the nearest of that site and its H. r²SCAN and LAK are meta-GGAs, and HSE06 is a screened hybrid. A shift is a core electron's binding energy, as XPS sees it, less its element's mean in the perfect cell. An initial-state shift has no hole, and is that of the depth of r²SCAN's 1s level, for the metals too. A shift with the hole comes from the cost in total energy of taking an electron from one atom's O 1s, In 3d, Ga 2p or Zn 2p shell and out of the cell, while the valence electrons relax, without spin, and the atoms and the other core electrons are held. That cost less the 1s level's depth is set against its mean over eight O, or two atoms of that metal, drawn at random from the perfect cell, and the difference is added to the initial-state shift. A defect's cell is aligned with the perfect one on the levels of the half of the atoms that lie furthest from the defect. The atoms described are any hydroxyl's O, the nearest metal to any H on metal and, where electrons are trapped, the nearby metal or pair of metals whose spheres gain most s electrons in r²SCAN. Beside an H, those must also match the metals that hold the electrons in our DFT code. If that leaves no O or no metal, the most changed one is added, which is that within 4 Å whose 1s level the defect moves most, up or down. In, Ga and Zn count as bonded to O within 2.65, 2.35 and 2.5 Å, and to H within 2.45, 2.2 and 2.25, and H to O within 1.3. An initial-state shift can have the wrong sign beside a defect: in our first 450 or so defects, r²SCAN's hole added 0.4 to 1.0 eV at a hydroxyl, and took 0.3 to 1.0 eV from a metal with trapped electrons, 0.2 ± 0.1 from a hydride's metal and 0.1 ± 0.2 from an O beside a vacancy. Beside a charged defect that was alone, with no free carriers, the shifts would be roughly 0.2 eV higher for each positive charge and lower for each negative one, which can be 100% of them, and that isn't added. The few drawn atoms leave the zero of the shifts with a hole unsure by about 0.04 eV, or 8% of a shift of 0.5 eV. In five defects' cells, a cutoff of 600 eV or four k-points moved r²SCAN's shifts by at most 0.01 eV, or 2% of their mean size. Between gases, such shifts were within about 5% of those of PySCF with all electrons, though each metal had only two or three gases. No larger cell was tried, and no second code has repeated a film. Against hydroxyls' measured O 1s shifts in eight crystalline hydroxides and oxyhydroxides, r²SCAN's were 14% (0.16 eV) off on average, mostly too small, which passes our bar of 25%. LAK's and HSE06's were 12% off. In amorphous InGaZnO₄, ZnGa₂O₄ and ZnAl₂O₄, seven separations of O 1s from a metal's line, less the same in that metal's own oxide, were 92% (0.23 eV) off in r²SCAN, which misses that bar, though the sources themselves scatter by 0.1 to 0.3 eV. The shifts of metal–metal bonds in GaSe and InSe had the right sign and were 33% too small, but are too few for a test. No shift at a vacancy or a hydride was checked."], "members": [{"member": "cell 1, site 114, O 139 (Ga3)", "note": "Its form is of a sort that in HSE06 is almost never as stable as charge +1, except in Ga-rich films with no In.", "r²SCAN": -0.2, "LAK": -0.17, "HSE06": -0.18}, {"member": "cell 1, site 127, O 161 (Ga2Zn)", "note": "Its form is of a sort that in HSE06 is almost never as stable as charge +1, except in Ga-rich films with no In.", "r²SCAN": -0.84, "HSE06": -0.87}, {"member": "cell 1, site 96, O 141 (Ga2Zn2)", "note": "Its form lies over another that a wider search found at its site. Its form is of a sort that in HSE06 is almost never as stable as charge +1, except in Ga-rich films with no In.", "r²SCAN": -0.43, "LAK": -0.47, "HSE06": -0.43}, {"member": "cell 1, site 96, from a later search, O 141 (GaZn2)", "note": "Its form lies over another that a wider search found at its site. Its form is of a sort that in HSE06 is almost never as stable as charge +1, except in Ga-rich films with no In.", "r²SCAN": -0.56, "LAK": -0.6, "HSE06": -0.57}, {"member": "cell 2, site 126, O 80 (Ga2)", "note": "Its form leaves a lasting rearrangement of the film. Its form lies over another that a wider search found at its site. Its form is of a sort that in HSE06 is almost never as stable as charge +1, except in Ga-rich films with no In.", "r²SCAN": -1.0, "LAK": -0.97, "HSE06": -1.03}, {"member": "cell 2, site 126, from a later search, O 119 (Ga3)", "note": "Its form leaves a lasting rearrangement of the film. Its form is of a sort that in HSE06 is almost never as stable as charge +1, except in Ga-rich films with no In.", "r²SCAN": -0.8, "HSE06": -0.83}, {"member": "cell 2, site 149, O 95 (Ga2Zn)", "note": "Its form is of a sort that in HSE06 is almost never as stable as charge +1, except in Ga-rich films with no In.", "r²SCAN": -0.49, "LAK": -0.5, "HSE06": -0.51}, {"note": "Its form is of a sort that in HSE06 is almost never as stable as charge +1, except in Ga-rich films with no In.", "r²SCAN": 0.58}, {"note": "Its form is of a sort that in HSE06 is almost never as stable as charge +1, except in Ga-rich films with no In.", "r²SCAN": -0.51, "LAK": -0.53, "HSE06": -0.55}, {"member": "cell 3, site 167, O 162 (Ga2Zn)", "note": "Its form is of a sort that in HSE06 is almost never as stable as charge +1, except in Ga-rich films with no In.", "r²SCAN": -0.72, "LAK": -0.74, "HSE06": -0.76}, {"member": "cell 3, site 93, O 90 (Ga3)", "note": "Its form is of a sort that in HSE06 is almost never as stable as charge +1, except in Ga-rich films with no In.", "r²SCAN": 0.06, "LAK": 0.07, "HSE06": 0.07}, {"member": "cell 4, site 104, O 98 (Ga2Zn)", "note": "Its form is of a sort that in HSE06 is almost never as stable as charge +1, except in Ga-rich films with no In.", "r²SCAN": 0.02, "LAK": 0.05, "HSE06": 0.02}, {"member": "cell 4, site 160, O 75 (Ga2Zn)", "note": "Its form lies over another that a wider search found at its site. Its form is of a sort that in HSE06 is almost never as stable as charge +1, except in Ga-rich films with no In.", "r²SCAN": -0.78, "LAK": -0.77, "HSE06": -0.84}, {"member": "cell 4, site 161, O 74 (Ga2Zn)", "note": "Its form lies over another that a wider search found at its site. Its form is of a sort that in HSE06 is almost never as stable as charge +1, except in Ga-rich films with no In.", "r²SCAN": -0.42, "LAK": -0.44, "HSE06": -0.43}, {"member": "cell 5, site 118, O 156 (Ga2Zn2)", "note": "Its form lies over another that a wider search found at its site. Its form is of a sort that in HSE06 is almost never as stable as charge +1, except in Ga-rich films with no In.", "LAK": -0.22, "HSE06": -0.22}, {"note": "Its form is of a sort that in HSE06 is almost never as stable as charge +1, except in Ga-rich films with no In.", "r²SCAN": -1.25, "LAK": -1.32, "HSE06": -1.31}, {"member": "cell 5, site 164, O 150 (Ga2Zn)", "note": "Its form is of a sort that in HSE06 is almost never as stable as charge +1, except in Ga-rich films with no In.", "r²SCAN": -0.49, "LAK": -0.52, "HSE06": -0.49}, {"note": "Its form is of a sort that in HSE06 is almost never as stable as charge +1, except in Ga-rich films with no In.", "r²SCAN": -0.4}, {"member": "cell 6, site 112, O 114 (GaZn2)", "note": "Its form is of a sort that in HSE06 is almost never as stable as charge +1, except in Ga-rich films with no In.", "r²SCAN": -0.76, "LAK": -0.77, "HSE06": -0.81}, {"member": "cell 6, site 79, O 90 (Ga2Zn)", "note": "Its form is of a sort that in HSE06 is almost never as stable as charge +1, except in Ga-rich films with no In.", "r²SCAN": -0.49, "LAK": -0.51, "HSE06": -0.51}, {"member": "cell 7, site 112, O 82 (Ga3)", "note": "Its form is shallow in r²SCAN, and may ionise in a larger cell. Its form lies over another that a wider search found at its site. Its form is of a sort that in HSE06 is almost never as stable as charge +1, except in Ga-rich films with no In.", "r²SCAN": 0.21, "LAK": 0.18, "HSE06": 0.21}, {"member": "cell 7, site 136, O 157 (Ga2Zn2)", "note": "Its form leaves a lasting rearrangement of the film. Its form is of a sort that in HSE06 is almost never as stable as charge +1, except in Ga-rich films with no In.", "r²SCAN": -0.36, "LAK": -0.39, "HSE06": -0.39}, {"member": "cell 7, site 140, O 101 (Ga3)", "note": "Its form is of a sort that in HSE06 is almost never as stable as charge +1, except in Ga-rich films with no In.", "r²SCAN": -0.14, "LAK": -0.16, "HSE06": -0.15}, {"member": "cell 8, site 138, O 73 (Ga3)", "note": "Its form leaves a lasting rearrangement of the film. Its form lies over another that a wider search found at its site. Its form is of a sort that in HSE06 is almost never as stable as charge +1, except in Ga-rich films with no In.", "r²SCAN": -0.15, "LAK": -0.17, "HSE06": -0.15}, {"member": "cell 8, site 148, O 75 (GaZn2)", "note": "Its form leaves a lasting rearrangement of the film. Its form is of a sort that in HSE06 is almost never as stable as charge +1, except in Ga-rich films with no In.", "LAK": -0.9, "HSE06": -0.93}, {"member": "cell 8, site 160, O 100 (Ga2Zn)", "note": "Its form lies over another that a wider search found at its site. Its form is of a sort that in HSE06 is almost never as stable as charge +1, except in Ga-rich films with no In.", "LAK": -0.67}]}, {"quantity": "the O 1s shift of the most changed O within 4 Å at charge +1, with the hole, in eV", "methods_and_checks": ["Plane-wave PAW DFT in VASP 6.6.1, with the potentials In_d, Ga_d_GW, Zn, O and H, at 450 eV, in a periodic amorphous cell of about 72 metal atoms, made self-consistent at the one k-point (¼, ¼, ¼). Each run begins with a rough one in PBEsol, which in a charged cell gives a BRMIX warning, as it starts from neutral atoms. Every run is a single point at a structure that r²SCAN relaxed in our DFT code, in a cell that a learned potential had quenched. A defect's structure is a minimum from a search about one site. It needn't be the lowest there, nor its charge the stable one. The cell has one defect for about 100 O, and a uniform background cancels any charge. Its O are matched to the perfect film's by the least movement, which also names any vacant site, and a distance from the defect is from the nearest of that site and its H. r²SCAN and LAK are meta-GGAs, and HSE06 is a screened hybrid. A shift is a core electron's binding energy, as XPS sees it, less its element's mean in the perfect cell. An initial-state shift has no hole, and is that of the depth of r²SCAN's 1s level, for the metals too. A shift with the hole comes from the cost in total energy of taking an electron from one atom's O 1s, In 3d, Ga 2p or Zn 2p shell and out of the cell, while the valence electrons relax, without spin, and the atoms and the other core electrons are held. That cost less the 1s level's depth is set against its mean over eight O, or two atoms of that metal, drawn at random from the perfect cell, and the difference is added to the initial-state shift. A defect's cell is aligned with the perfect one on the levels of the half of the atoms that lie furthest from the defect. The atoms described are any hydroxyl's O, the nearest metal to any H on metal and, where electrons are trapped, the nearby metal or pair of metals whose spheres gain most s electrons in r²SCAN. Beside an H, those must also match the metals that hold the electrons in our DFT code. If that leaves no O or no metal, the most changed one is added, which is that within 4 Å whose 1s level the defect moves most, up or down. In, Ga and Zn count as bonded to O within 2.65, 2.35 and 2.5 Å, and to H within 2.45, 2.2 and 2.25, and H to O within 1.3. An initial-state shift can have the wrong sign beside a defect: in our first 450 or so defects, r²SCAN's hole added 0.4 to 1.0 eV at a hydroxyl, and took 0.3 to 1.0 eV from a metal with trapped electrons, 0.2 ± 0.1 from a hydride's metal and 0.1 ± 0.2 from an O beside a vacancy. Beside a charged defect that was alone, with no free carriers, the shifts would be roughly 0.2 eV higher for each positive charge and lower for each negative one, which can be 100% of them, and that isn't added. The few drawn atoms leave the zero of the shifts with a hole unsure by about 0.04 eV, or 8% of a shift of 0.5 eV. In five defects' cells, a cutoff of 600 eV or four k-points moved r²SCAN's shifts by at most 0.01 eV, or 2% of their mean size. Between gases, such shifts were within about 5% of those of PySCF with all electrons, though each metal had only two or three gases. No larger cell was tried, and no second code has repeated a film. Against hydroxyls' measured O 1s shifts in eight crystalline hydroxides and oxyhydroxides, r²SCAN's were 14% (0.16 eV) off on average, mostly too small, which passes our bar of 25%. LAK's and HSE06's were 12% off. In amorphous InGaZnO₄, ZnGa₂O₄ and ZnAl₂O₄, seven separations of O 1s from a metal's line, less the same in that metal's own oxide, were 92% (0.23 eV) off in r²SCAN, which misses that bar, though the sources themselves scatter by 0.1 to 0.3 eV. The shifts of metal–metal bonds in GaSe and InSe had the right sign and were 33% too small, but are too few for a test. No shift at a vacancy or a hydride was checked."], "members": [{"member": "cell 1, site 114, O 86 (Ga3)", "r²SCAN": 1.15, "LAK": 1.19, "HSE06": 1.22}, {"member": "cell 1, site 127, O 125 (GaZn2)", "LAK": -0.32, "HSE06": -0.33}, {"member": "cell 1, site 96, O 141 (Ga2Zn2)", "r²SCAN": 0.75, "LAK": 0.75, "HSE06": 0.79}, {"member": "cell 2, site 126, O 136 (Ga2Zn2)", "r²SCAN": 0.74, "LAK": 0.75, "HSE06": 0.79}, {"member": "cell 2, site 149, O 144 (Ga2Zn)", "note": "Its form leaves a lasting rearrangement of the film.", "r²SCAN": -0.65, "HSE06": -0.69}, {"r²SCAN": 0.6, "LAK": 0.63}, {"member": "cell 3, site 101, O 89 (Ga2Zn)", "r²SCAN": 0.74, "LAK": 0.77, "HSE06": 0.77}, {"member": "cell 3, site 167, O 74 (Ga2Zn)", "r²SCAN": 0.48, "LAK": 0.51, "HSE06": 0.51}, {"member": "cell 3, site 93, O 104 (Ga2Zn2)", "r²SCAN": 0.0, "LAK": -0.02, "HSE06": -0.02}, {"member": "cell 4, site 104, O 87 (GaZn2)", "note": "Its form leaves a lasting rearrangement of the film.", "LAK": -0.28, "HSE06": -0.26}, {"member": "cell 4, site 160, O 90 (Ga3)", "r²SCAN": 0.81, "LAK": 0.82, "HSE06": 0.84}, {"member": "cell 4, site 161, O 165 (GaZn2)", "r²SCAN": 0.05, "LAK": 0.05, "HSE06": 0.02}, {"member": "cell 5, site 118, O 96 (Ga3)", "r²SCAN": 0.36, "LAK": 0.38, "HSE06": 0.38}, {"member": "cell 5, site 164, O 144 (Ga3)", "note": "Its form leaves a lasting rearrangement of the film.", "r²SCAN": 0.43, "LAK": 0.44, "HSE06": 0.47}, {"r²SCAN": 0.55, "LAK": 0.54, "HSE06": 0.56}, {"member": "cell 6, site 112, O 75 (Ga3Zn)", "r²SCAN": 0.1, "LAK": 0.1, "HSE06": 0.1}, {"member": "cell 6, site 79, O 154 (Ga2Zn)", "note": "Its form lies over another that a wider search found at its site.", "r²SCAN": -0.17, "LAK": -0.17}, {"member": "cell 6, site 79, from a later search, O 79 (Ga2)", "r²SCAN": -0.73, "LAK": -0.71, "HSE06": -0.76}, {"member": "cell 7, site 112, O 82 (Ga3)", "r²SCAN": 0.87, "LAK": 0.87, "HSE06": 0.9}, {"member": "cell 7, site 136, O 109 (Ga2Zn)", "r²SCAN": 0.36, "LAK": 0.37, "HSE06": 0.36}, {"member": "cell 7, site 140, O 137 (Ga2Zn)", "note": "Its form leaves a lasting rearrangement of the film.", "r²SCAN": -0.23, "LAK": -0.21}, {"member": "cell 8, site 138, O 148 (GaZn2)", "r²SCAN": -0.34, "LAK": -0.36, "HSE06": -0.36}, {"member": "cell 8, site 148, O 94 (Ga3)", "note": "Its form leaves a lasting rearrangement of the film.", "r²SCAN": 0.99, "LAK": 1.01, "HSE06": 1.03}, {"member": "cell 8, site 160, O 165 (Ga3)", "HSE06": 0.2}]}, {"quantity": "the Zn 2p shift of a metal with a share of the trapped electrons at charge −1 (with two electrons trapped on metals), with the hole, in eV", "methods_and_checks": ["Plane-wave PAW DFT in VASP 6.6.1, with the potentials In_d, Ga_d_GW, Zn, O and H, at 450 eV, in a periodic amorphous cell of about 72 metal atoms, made self-consistent at the one k-point (¼, ¼, ¼). Each run begins with a rough one in PBEsol, which in a charged cell gives a BRMIX warning, as it starts from neutral atoms. Every run is a single point at a structure that r²SCAN relaxed in our DFT code, in a cell that a learned potential had quenched. A defect's structure is a minimum from a search about one site. It needn't be the lowest there, nor its charge the stable one. The cell has one defect for about 100 O, and a uniform background cancels any charge. Its O are matched to the perfect film's by the least movement, which also names any vacant site, and a distance from the defect is from the nearest of that site and its H. r²SCAN and LAK are meta-GGAs, and HSE06 is a screened hybrid. A shift is a core electron's binding energy, as XPS sees it, less its element's mean in the perfect cell. An initial-state shift has no hole, and is that of the depth of r²SCAN's 1s level, for the metals too. A shift with the hole comes from the cost in total energy of taking an electron from one atom's O 1s, In 3d, Ga 2p or Zn 2p shell and out of the cell, while the valence electrons relax, without spin, and the atoms and the other core electrons are held. That cost less the 1s level's depth is set against its mean over eight O, or two atoms of that metal, drawn at random from the perfect cell, and the difference is added to the initial-state shift. A defect's cell is aligned with the perfect one on the levels of the half of the atoms that lie furthest from the defect. The atoms described are any hydroxyl's O, the nearest metal to any H on metal and, where electrons are trapped, the nearby metal or pair of metals whose spheres gain most s electrons in r²SCAN. Beside an H, those must also match the metals that hold the electrons in our DFT code. If that leaves no O or no metal, the most changed one is added, which is that within 4 Å whose 1s level the defect moves most, up or down. In, Ga and Zn count as bonded to O within 2.65, 2.35 and 2.5 Å, and to H within 2.45, 2.2 and 2.25, and H to O within 1.3. An initial-state shift can have the wrong sign beside a defect: in our first 450 or so defects, r²SCAN's hole added 0.4 to 1.0 eV at a hydroxyl, and took 0.3 to 1.0 eV from a metal with trapped electrons, 0.2 ± 0.1 from a hydride's metal and 0.1 ± 0.2 from an O beside a vacancy. Beside a charged defect that was alone, with no free carriers, the shifts would be roughly 0.2 eV higher for each positive charge and lower for each negative one, which can be 100% of them, and that isn't added. The few drawn atoms leave the zero of the shifts with a hole unsure by about 0.04 eV, or 8% of a shift of 0.5 eV. In five defects' cells, a cutoff of 600 eV or four k-points moved r²SCAN's shifts by at most 0.01 eV, or 2% of their mean size. Between gases, such shifts were within about 5% of those of PySCF with all electrons, though each metal had only two or three gases. No larger cell was tried, and no second code has repeated a film. Against hydroxyls' measured O 1s shifts in eight crystalline hydroxides and oxyhydroxides, r²SCAN's were 14% (0.16 eV) off on average, mostly too small, which passes our bar of 25%. LAK's and HSE06's were 12% off. In amorphous InGaZnO₄, ZnGa₂O₄ and ZnAl₂O₄, seven separations of O 1s from a metal's line, less the same in that metal's own oxide, were 92% (0.23 eV) off in r²SCAN, which misses that bar, though the sources themselves scatter by 0.1 to 0.3 eV. The shifts of metal–metal bonds in GaSe and InSe had the right sign and were 33% too small, but are too few for a test. No shift at a vacancy or a hydride was checked."], "members": [{"member": "cell 1, site 96, from a later search, Zn 53 (2 O)", "note": "Its form lies over another that a wider search found at its site. Its form is of a sort that in HSE06 is almost never as stable as charge +1, except in Ga-rich films with no In.", "r²SCAN": 0.32, "LAK": 0.3, "HSE06": 0.28}, {"member": "cell 2, site 126, from a later search, Zn 63 (3 O)", "note": "Its form leaves a lasting rearrangement of the film. Its form is of a sort that in HSE06 is almost never as stable as charge +1, except in Ga-rich films with no In.", "r²SCAN": 0.01, "LAK": -0.01, "HSE06": -0.02}, {"member": "cell 3, site 167, Zn 66 (3 O)", "note": "Its form is of a sort that in HSE06 is almost never as stable as charge +1, except in Ga-rich films with no In.", "r²SCAN": -0.4, "LAK": -0.47, "HSE06": -0.5}, {"member": "cell 3, site 93, Zn 59 (3 O)", "note": "Its form is of a sort that in HSE06 is almost never as stable as charge +1, except in Ga-rich films with no In.", "r²SCAN": -0.06, "LAK": -0.1, "HSE06": -0.11}, {"member": "cell 4, site 161, Zn 69 (3 O)", "note": "Its form lies over another that a wider search found at its site. Its form is of a sort that in HSE06 is almost never as stable as charge +1, except in Ga-rich films with no In.", "r²SCAN": 0.03, "LAK": 0.01, "HSE06": 0.0}, {"member": "cell 5, site 118, Zn 54 (3 O and 1 H)", "note": "Its form lies over another that a wider search found at its site. Its form is of a sort that in HSE06 is almost never as stable as charge +1, except in Ga-rich films with no In.", "r²SCAN": -0.21, "LAK": -0.22}, {"member": "cell 5, site 164, Zn 60 (3 O)", "note": "Its form is of a sort that in HSE06 is almost never as stable as charge +1, except in Ga-rich films with no In.", "r²SCAN": 0.03, "LAK": 0.02, "HSE06": -0.02}, {"note": "Its form is of a sort that in HSE06 is almost never as stable as charge +1, except in Ga-rich films with no In.", "LAK": 0.3}, {"member": "cell 7, site 112, Zn 55 (3 O)", "note": "Its form is shallow in r²SCAN, and may ionise in a larger cell. Its form lies over another that a wider search found at its site. Its form is of a sort that in HSE06 is almost never as stable as charge +1, except in Ga-rich films with no In.", "r²SCAN": -0.56}, {"member": "cell 8, site 138, Zn 68 (3 O)", "note": "Its form leaves a lasting rearrangement of the film. Its form lies over another that a wider search found at its site. Its form is of a sort that in HSE06 is almost never as stable as charge +1, except in Ga-rich films with no In.", "r²SCAN": 0.07, "LAK": 0.1, "HSE06": 0.01}, {"member": "cell 8, site 148, Zn 57 (3 O)", "note": "Its form leaves a lasting rearrangement of the film. Its form is of a sort that in HSE06 is almost never as stable as charge +1, except in Ga-rich films with no In.", "r²SCAN": -0.66, "LAK": -0.67, "HSE06": -0.77}]}, {"quantity": "the Zn 2p shift of the nearest metal to an H on metal at charge −1 (with two electrons trapped on metals), with the hole, in eV", "methods_and_checks": ["Plane-wave PAW DFT in VASP 6.6.1, with the potentials In_d, Ga_d_GW, Zn, O and H, at 450 eV, in a periodic amorphous cell of about 72 metal atoms, made self-consistent at the one k-point (¼, ¼, ¼). Each run begins with a rough one in PBEsol, which in a charged cell gives a BRMIX warning, as it starts from neutral atoms. Every run is a single point at a structure that r²SCAN relaxed in our DFT code, in a cell that a learned potential had quenched. A defect's structure is a minimum from a search about one site. It needn't be the lowest there, nor its charge the stable one. The cell has one defect for about 100 O, and a uniform background cancels any charge. Its O are matched to the perfect film's by the least movement, which also names any vacant site, and a distance from the defect is from the nearest of that site and its H. r²SCAN and LAK are meta-GGAs, and HSE06 is a screened hybrid. A shift is a core electron's binding energy, as XPS sees it, less its element's mean in the perfect cell. An initial-state shift has no hole, and is that of the depth of r²SCAN's 1s level, for the metals too. A shift with the hole comes from the cost in total energy of taking an electron from one atom's O 1s, In 3d, Ga 2p or Zn 2p shell and out of the cell, while the valence electrons relax, without spin, and the atoms and the other core electrons are held. That cost less the 1s level's depth is set against its mean over eight O, or two atoms of that metal, drawn at random from the perfect cell, and the difference is added to the initial-state shift. A defect's cell is aligned with the perfect one on the levels of the half of the atoms that lie furthest from the defect. The atoms described are any hydroxyl's O, the nearest metal to any H on metal and, where electrons are trapped, the nearby metal or pair of metals whose spheres gain most s electrons in r²SCAN. Beside an H, those must also match the metals that hold the electrons in our DFT code. If that leaves no O or no metal, the most changed one is added, which is that within 4 Å whose 1s level the defect moves most, up or down. In, Ga and Zn count as bonded to O within 2.65, 2.35 and 2.5 Å, and to H within 2.45, 2.2 and 2.25, and H to O within 1.3. An initial-state shift can have the wrong sign beside a defect: in our first 450 or so defects, r²SCAN's hole added 0.4 to 1.0 eV at a hydroxyl, and took 0.3 to 1.0 eV from a metal with trapped electrons, 0.2 ± 0.1 from a hydride's metal and 0.1 ± 0.2 from an O beside a vacancy. Beside a charged defect that was alone, with no free carriers, the shifts would be roughly 0.2 eV higher for each positive charge and lower for each negative one, which can be 100% of them, and that isn't added. The few drawn atoms leave the zero of the shifts with a hole unsure by about 0.04 eV, or 8% of a shift of 0.5 eV. In five defects' cells, a cutoff of 600 eV or four k-points moved r²SCAN's shifts by at most 0.01 eV, or 2% of their mean size. Between gases, such shifts were within about 5% of those of PySCF with all electrons, though each metal had only two or three gases. No larger cell was tried, and no second code has repeated a film. Against hydroxyls' measured O 1s shifts in eight crystalline hydroxides and oxyhydroxides, r²SCAN's were 14% (0.16 eV) off on average, mostly too small, which passes our bar of 25%. LAK's and HSE06's were 12% off. In amorphous InGaZnO₄, ZnGa₂O₄ and ZnAl₂O₄, seven separations of O 1s from a metal's line, less the same in that metal's own oxide, were 92% (0.23 eV) off in r²SCAN, which misses that bar, though the sources themselves scatter by 0.1 to 0.3 eV. The shifts of metal–metal bonds in GaSe and InSe had the right sign and were 33% too small, but are too few for a test. No shift at a vacancy or a hydride was checked."], "members": [{"member": "cell 2, site 126, Zn 54 (3 O and 1 H)", "note": "Its form leaves a lasting rearrangement of the film. Its form lies over another that a wider search found at its site. Its form is of a sort that in HSE06 is almost never as stable as charge +1, except in Ga-rich films with no In.", "r²SCAN": 0.05, "LAK": 0.01, "HSE06": 0.05}, {"member": "cell 2, site 126, from a later search, Zn 54 (3 O and 1 H)", "note": "Its form leaves a lasting rearrangement of the film. Its form is of a sort that in HSE06 is almost never as stable as charge +1, except in Ga-rich films with no In.", "r²SCAN": 0.46, "LAK": 0.43, "HSE06": 0.47}, {"member": "cell 4, site 160, Zn 64 (3 O and 1 H)", "note": "Its form lies over another that a wider search found at its site. Its form is of a sort that in HSE06 is almost never as stable as charge +1, except in Ga-rich films with no In.", "r²SCAN": -0.42, "LAK": -0.46, "HSE06": -0.45}], "agreement": {"margin": 0.05, "all methods": {"on_each_member's_sign": {"agree": 2, "disagree": 0, "too_close_to_tell": 1}, "on_each_pair's_order": {"agree": 3, "disagree": 0}}, "LAK against r²SCAN": {"on_each_member's_sign": {"agree": 2, "disagree": 0, "too_close_to_tell": 1}, "on_each_pair's_order": {"agree": 3, "disagree": 0}, "mean_difference": -0.0367, "mean_absolute_difference_as_percent_of_the_mean_size": 11.8, "mean_absolute_difference_in_changes_between_members_as_percent_of_their_mean_size": 1.1}, "HSE06 against r²SCAN": {"on_each_member's_sign": {"agree": 2, "disagree": 0, "too_close_to_tell": 1}, "on_each_pair's_order": {"agree": 3, "disagree": 0}, "mean_difference": -0.00667, "mean_absolute_difference_as_percent_of_the_mean_size": 4.3, "mean_absolute_difference_in_changes_between_members_as_percent_of_their_mean_size": 4.5}}}, {"quantity": "the Zn 2p shift of the nearest metal to an H on metal at charge +1, with the hole, in eV", "methods_and_checks": ["Plane-wave PAW DFT in VASP 6.6.1, with the potentials In_d, Ga_d_GW, Zn, O and H, at 450 eV, in a periodic amorphous cell of about 72 metal atoms, made self-consistent at the one k-point (¼, ¼, ¼). Each run begins with a rough one in PBEsol, which in a charged cell gives a BRMIX warning, as it starts from neutral atoms. Every run is a single point at a structure that r²SCAN relaxed in our DFT code, in a cell that a learned potential had quenched. A defect's structure is a minimum from a search about one site. It needn't be the lowest there, nor its charge the stable one. The cell has one defect for about 100 O, and a uniform background cancels any charge. Its O are matched to the perfect film's by the least movement, which also names any vacant site, and a distance from the defect is from the nearest of that site and its H. r²SCAN and LAK are meta-GGAs, and HSE06 is a screened hybrid. A shift is a core electron's binding energy, as XPS sees it, less its element's mean in the perfect cell. An initial-state shift has no hole, and is that of the depth of r²SCAN's 1s level, for the metals too. A shift with the hole comes from the cost in total energy of taking an electron from one atom's O 1s, In 3d, Ga 2p or Zn 2p shell and out of the cell, while the valence electrons relax, without spin, and the atoms and the other core electrons are held. That cost less the 1s level's depth is set against its mean over eight O, or two atoms of that metal, drawn at random from the perfect cell, and the difference is added to the initial-state shift. A defect's cell is aligned with the perfect one on the levels of the half of the atoms that lie furthest from the defect. The atoms described are any hydroxyl's O, the nearest metal to any H on metal and, where electrons are trapped, the nearby metal or pair of metals whose spheres gain most s electrons in r²SCAN. Beside an H, those must also match the metals that hold the electrons in our DFT code. If that leaves no O or no metal, the most changed one is added, which is that within 4 Å whose 1s level the defect moves most, up or down. In, Ga and Zn count as bonded to O within 2.65, 2.35 and 2.5 Å, and to H within 2.45, 2.2 and 2.25, and H to O within 1.3. An initial-state shift can have the wrong sign beside a defect: in our first 450 or so defects, r²SCAN's hole added 0.4 to 1.0 eV at a hydroxyl, and took 0.3 to 1.0 eV from a metal with trapped electrons, 0.2 ± 0.1 from a hydride's metal and 0.1 ± 0.2 from an O beside a vacancy. Beside a charged defect that was alone, with no free carriers, the shifts would be roughly 0.2 eV higher for each positive charge and lower for each negative one, which can be 100% of them, and that isn't added. The few drawn atoms leave the zero of the shifts with a hole unsure by about 0.04 eV, or 8% of a shift of 0.5 eV. In five defects' cells, a cutoff of 600 eV or four k-points moved r²SCAN's shifts by at most 0.01 eV, or 2% of their mean size. Between gases, such shifts were within about 5% of those of PySCF with all electrons, though each metal had only two or three gases. No larger cell was tried, and no second code has repeated a film. Against hydroxyls' measured O 1s shifts in eight crystalline hydroxides and oxyhydroxides, r²SCAN's were 14% (0.16 eV) off on average, mostly too small, which passes our bar of 25%. LAK's and HSE06's were 12% off. In amorphous InGaZnO₄, ZnGa₂O₄ and ZnAl₂O₄, seven separations of O 1s from a metal's line, less the same in that metal's own oxide, were 92% (0.23 eV) off in r²SCAN, which misses that bar, though the sources themselves scatter by 0.1 to 0.3 eV. The shifts of metal–metal bonds in GaSe and InSe had the right sign and were 33% too small, but are too few for a test. No shift at a vacancy or a hydride was checked."], "members": [{"r²SCAN": -0.03, "LAK": -0.01, "HSE06": -0.05}, {"member": "cell 8, site 138, Zn 68 (3 O and 1 H)", "r²SCAN": 0.52, "LAK": 0.57, "HSE06": 0.53}], "agreement": {"margin": 0.05, "all methods": {"on_each_member's_sign": {"agree": 1, "disagree": 0, "too_close_to_tell": 1}, "on_each_pair's_order": {"agree": 1, "disagree": 0}}, "LAK against r²SCAN": {"on_each_member's_sign": {"agree": 1, "disagree": 0, "too_close_to_tell": 1}, "on_each_pair's_order": {"agree": 1, "disagree": 0}, "mean_difference": 0.035, "mean_absolute_difference_as_percent_of_the_mean_size": 12.7, "mean_absolute_difference_in_changes_between_members_as_percent_of_their_mean_size": 5.5}, "HSE06 against r²SCAN": {"on_each_member's_sign": {"agree": 1, "disagree": 0, "too_close_to_tell": 1}, "on_each_pair's_order": {"agree": 1, "disagree": 0}, "mean_difference": -0.005, "mean_absolute_difference_as_percent_of_the_mean_size": 5.5, "mean_absolute_difference_in_changes_between_members_as_percent_of_their_mean_size": 5.5}}}]}